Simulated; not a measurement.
{"formula": "KSrMnCl5", "space_group": "C2/c", "property": "effective masses", "method": {"name": "r²SCAN+U+rVV10 without spin–orbit coupling or phonons, as the bare bands' conductivity masses, averaged over each edge's carriers at 300 K", "program": "The DFT code and BoltzTraP2 26.3.1"}, "notes": ["A carrier's mass is the harmonic mean over directions.", "The distance to the next band is the least at one k-point, among the states within 0.1 eV of the edge.", "A density-of-states mass is that of one band with both spins which would hold as many carriers.", "The moments are held in their order, which a real crystal may have lost at 300 K. Another order, even of nearly the same energy, can halve or double a heavy mass.", "These masses can depend strongly on the U, and with the same U two codes differed by a quarter in one of our tests. Real carriers in such a crystal may hop as small polarons, which are left out.", "The remaining notes are on the crystal's structure and ground state.", "In our tests on five chlorides and bromides, the gap in r²SCAN with a U was up to 1.5 eV too narrow.", "r²SCAN+U+rVV10 can choose the wrong magnetic order, or give one to a crystal that really has none."], "caution": "Some of these results are doubtful; see the notes after them.", "values": {"electron_mass_mₑ": 0.47, "electron_masses_by_direction_mₑ": {"along b": 0.45, "at 10° from the normal to the bc plane": 0.46, "at 10° from c": 0.5}, "electron_density_of_states_mass_mₑ": 0.29, "effective_density_of_conduction_states_at_300_K_per_cm3": 3.9e+18, "conduction_bottom_at": "Γ", "distance_to_the_next_conduction_band_of_its_spin_eV": 1.43, "distance_to_the_conduction_bottom_of_the_other_spin_eV": 0.25, "hole_mass_mₑ": 3.9, "hole_masses_by_direction_mₑ": {"at 7° from the normal to the bc plane": 2.3, "along b": 5.0, "at 7° from c": 6.8}, "hole_density_of_states_mass_mₑ": 2.1, "effective_density_of_valence_states_at_300_K_per_cm3": 7.4e+19, "valence_top_at": "Γ", "distance_to_the_next_valence_band_of_its_spin_eV": 0.01, "distance_to_the_valence_top_of_the_other_spin_eV": 0.6}, "structure": {"cell": {"a": 8.909, "b": 12.252, "c": 9.806, "beta": 111.55}, "sites": [["K", "4e", 0, 0.3544, 0.25], ["Sr", "4a", 0, 0, 0], ["Mn", "4e", 0, 0.6815, 0.25], ["Cl", "4e", 0, 0.1072, 0.25], ["Cl", "8f", 0.1358, 0.2056, 0.6369], ["Cl", "8f", 0.1657, 0.4343, 0.9417]], "relaxed_in": "r²SCAN+U+rVV10 (U = 1.7 eV on Mn)", "starting_structure": "a calculated one from the Alexandria database"}, "ground_state": {"method": "r²SCAN+U+rVV10", "program": "dft", "energy_above_hull_meV_per_atom": 91, "magnetic_order": "ferromagnetic", "kind_of_order_is_decided_in_this_method": false}, "notes_on_the_results": {"notes": ["The remaining notes are on the crystal's structure and ground state.", "The magnetic order is undecided, since the lowest states are too close to rank with confidence.", "The gap depends on the order: in r²SCAN+U+rVV10 and on the same k-points, another state, with opposed spins and no net moment, has a gap that is 0.26 eV wider."], "on_the_method": {"known_error": "We have no test on magnets or on bands as narrow as its holes', whose masses depend strongly on the functional and the U, and whose real carriers often hop as small polarons."}}, "run_times": {"this_property": ["r²SCAN+U+rVV10 single point with band energies, 5 runs (16 atoms, 84 k-points, spin-polarised): from 25 s (bands at 39 k-points) to 1.8 min (bands at 320 k-points) on 16 vCPUs (Intel Xeon), summing to 5.6 min.", "BoltzTraP2, band interpolation and Boltzmann transport (16 atoms, 14 bands, 305 irreducible k-points): 5 s on 4 vCPUs (Intel Xeon).", "Together these used 90 vCPU-minutes."]}}